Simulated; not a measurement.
{"formula": "Ba2GeTe2Se2", "space_group": "P2_1/m", "property": "point defect", "of": {"defect": "N on Te's site", "site": ["Te", "2e", 0.6144, 0.25, 0.9112]}, "method": {"name": "r²SCAN+rVV10 supercell at one k-point, searched from several starting structures in PBEsol, corrected for its size, and set against HSE06's band edges", "program": "VASP 6.6.1, with our DFT code for the band edges and the permittivity, and pydefect 0.10.1 for the correction", "known_error": "Twenty-four acceptors' levels were 0.26 eV from measured ones on average, and mostly too deep; formation energies were 0.5 eV off for Schottky and Frenkel pairs, nearly all in halides, and a like calculation of neutral oxygen vacancies was 0.8 eV off."}, "notes": ["N₂ is taken as no richer than at 1000 K and 1 bar, and all else is at 0 K.", "Only the nearest neighbours are listed, so longer bonds may be left out.", "The remaining notes are on the crystal's structure and ground state.", "Without spin–orbit coupling, a narrow gap in r²SCAN+rVV10 of a compound of Sb, Te, Hg or Tl can be too wide as well as too narrow.", "With spin–orbit coupling a gap in r²SCAN+rVV10 is usually too narrow, so it needn't be nearer the real one than the gap without."], "caution": "Some of these results are doubtful; see the notes after them.", "structure": {"cell": {"a": 7.429, "b": 7.211, "c": 9.296, "beta": 108.36}, "sites": [["Ba", "2e", 0.219, 0.25, 0.0546], ["Ba", "2e", 0.2292, 0.25, 0.5568], ["Ge", "2e", 0.7856, 0.25, 0.1989], ["Te", "2e", 0.6062, 0.25, 0.3955], ["Te", "2e", 0.6144, 0.25, 0.9112], ["Se", "4f", 0.0039, 0.0041, 0.7458]], "relaxed_in": "r²SCAN+rVV10", "starting_structure": "a calculated one from the Materials Project"}, "values": {"host_band_gap_eV": 1.55, "stable_charges": [1, -1], "transition_levels": [{"charges": "+1/-1", "above_valence_band_eV": 0.74, "below_conduction_band_eV": 0.81}], "formation_energy_with_fermi_level_at_valence_band_top_eV": {"+1": 2.81, "-1": 4.28}, "formation_energy_with_fermi_level_in_mid_gap_eV": 3.5, "growth_for_these_energies": {"favours_the_defect": "most", "chemical_potentials_from_elements_at_0_K_eV": {"N": -1.03, "Te": -0.29}, "in_equilibrium_with": ["elemental Ge", "N₂ gas at 1000 K and 1 bar", "solid BaSe from the Materials Project"]}}, "ground_state": {"method": "r²SCAN+rVV10", "program": "our DFT code", "energy_above_hull_meV_per_atom": 0, "magnetic_order": "none"}, "notes_on_the_results": {"notes": ["Charges from +1 to −1 were calculated, in a supercell of 56 atoms whose images lie 12.3 Å apart. There, at one mean-value k-point, away from Γ, VASP relaxed ten defect structures with PBEsol, and then, with r²SCAN+rVV10, the best at each charge that the defect held. A relaxation stops, often at its first step in the second functional, once it is predicted to gain under 4 meV more in the first or 8 meV in the second, and that gain is counted. One that runs out of steps may have up to 50 meV left. The size correction (after Kumagai and Oba) uses a static permittivity of 11.3 to 14.1 by axis. Of two sites it is on the one that is lowest at a charge of −1, by 0.01 eV in PBEsol. Its other charges were started only there, and on another site its levels may differ.", "Aligned by the mean electrostatic potential, HSE06's valence-band top lies 0.24 eV below r²SCAN+rVV10's, and its conduction-band bottom 0.19 eV above r²SCAN+rVV10's, whose gap is 1.11 eV with the supercell's settings. These values leave out spin–orbit coupling, which narrows the ground state's gap by 0.11 eV. Unless it is said below, a deep level stays put while those edges move, so its depth changes by that edge's shift.", "The level (+1/−1) takes more than one electron at once (negative U), and there the charge 0 lies 0.17 eV higher with its hole self-trapped (and its self-interaction taken out).", "At a charge of −1, it has 1 Ge at 1.78 Å and 2 Ba at 2.56 to 2.71 Å, where Te had 1 Ge at 2.57 Å and 2 Ba at 3.59 to 3.62 Å, and lies 0.8 Å off the site, and one Ba atom has moved 1.2 Å towards the defect's site. At a charge of +1, it has 1 Ge at 1.87 Å, 1 Te at 2.09 Å and 1 Ba at 2.83 Å, where Te had 1 Ge at 2.57 Å and 2 Ba at 3.59 to 3.62 Å (of which 1 Ba is now 4.32 Å away), and lies 1.7 Å off the site, and one Te atom has moved 0.8 Å towards the defect's site.", "The following capture's numbers are only for information, and aren't settled, since one of its two states is never stable. At a charge of 0 the defect can capture an electron from the conduction-band bottom, which frees 0.98 eV. The atoms then move, by 6.0 amu^½ Å in mass-weighted distance, and give 0.52 eV to phonons, so the emission peaks at 0.46 eV. Of that relaxation, 0.14 eV is the correction for the cell's size, mostly for the ions' polarisation beyond it. The motion and its forces are only those within the cell. By the forces that set off that motion, the phonons' mean energy is 23 meV, and so the Huang–Rhys factor is 22. That makes the band 0.26 eV wide at half its height in the cold, and 0.40 eV at 300 K. The two states' parabolas cross 0.10 eV up, which is the classical barrier to capture without light. Any error in HSE06's gap passes into these energies. This capture is at the level (0/−1), 0.57 eV above the valence-band top and 0.98 eV below the conduction-band bottom. That isn't among the levels above, since the state at a charge of 0 misses being stable by 0.17 eV where it comes nearest. In that state the hole traps itself. 62% of its orbital is on one N, with 12% in all on two Se nearby. The N's bond to Ge, of 1.78 Å, lengthens by 0.04 Å, and its 2 bonds to Ba, of 2.56 to 2.71 Å, lengthen by between 0.09 and 0.32 Å.", "With the Fermi level at the valence-band top, the formation energy is 3.71 eV at a charge of 0. By these runs that charge is never stable."]}, "run_times": {"this_property": ["Our DFT code, r²SCAN single point (14 atoms, 24 k-points): 16 s on 4 vCPUs (AMD EPYC).", "Our DFT code, r²SCAN single point (14 atoms, 90 k-points): 15 s on 16 vCPUs (AMD EPYC).", "Our DFT code, r²SCAN single point with band energies (14 atoms, 24 k-points, bands at 75 k-points): 16 s on 16 vCPUs (AMD EPYC).", "Our DFT code, r²SCAN single point with band energies (14 atoms, 24 k-points, bands at 22 k-points): 26 s on 4 vCPUs (AMD EPYC).", "Our DFT code, HSE06 single point with band energies (14 atoms, 36 k-points, bands at 3 k-points): 3.2 min on 32 vCPUs (AMD EPYC).", "Our DFT code, r²SCAN single point with band energies (14 atoms, 40 k-points, bands at 4 k-points): 19 s on 4 vCPUs (AMD EPYC).", "Our DFT code, r²SCAN DFPT Γ-point phonons, permittivity and Born charges with their ground state (14 atoms, 60 k-points, further k-points of its own for the field's response): 3.7 min on 16 vCPUs (AMD EPYC).", "pydefect, finite-size charge corrections, 12 runs: 2 to 3 s each on 4 vCPUs (AMD EPYC), summing to 27 s.", "Its runs, timed or not, include those on the perfect crystal, and any on an element, but not those behind its hull of competing phases."]}}